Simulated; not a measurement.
{"formula": "La5Sn3O", "space_group": "I4/mcm", "property": "surface energy and work function", "of": {"face": "(0 0 1)", "termination": "half a plane of SnO, with 2 La at 1.46 Å beneath it as cut"}, "method": {"name": "r²SCAN on a slab", "program": "dft", "known_error": "In our r²SCAN tests on four faces of Fe and Ni, work functions were 0.25 to 1.0 eV too low, and Fe's mean surface energy matched measurement; other magnets' are untested."}, "notes": ["The slab was started in the crystal's magnetic order, and no other was tried at the face.", "The surface stress is rough: in our test on one face of a metal, it went from 0.8 to 1.9 N/m with the mesh and the thickness.", "The cut leaves half of one plane on each side, and a face that ends in a whole plane can have very different values.", "The cut breaks 15.8 La–La (3.80 to 3.95 Å), 13.2 La–Sn (3.62 to 3.65 Å) and 5.3 La–O (2.38 Å) bonds per nm², for the two new faces together.", "The slab is bare and stoichiometric. A learned potential (PET-OMat) chose its cut and starting positions, from which r²SCAN relaxed it. A reconstruction may have been missed, and no other thickness was tried.", "The values leave out spin–orbit coupling."], "caution": "The crystal's structure or ground state is in some doubt; see the notes after the results.", "structure": {"cell": {"a": 8.719, "c": 14.607}, "sites": [["La", "4c", 0, 0, 0], ["La", "16l", 0.1521, 0.6521, 0.1498], ["Sn", "4a", 0, 0, 0.25], ["Sn", "8h", 0.3571, 0.8571, 0], ["O", "4b", 0, 0.5, 0.25]], "relaxed_in": "r²SCAN", "starting_structure": "a guess, made by putting other elements into another crystal's structure, and relaxing or resizing it with learned potentials", "slab": {"atoms": 36, "thickness_A": 14.6, "surface_cell": {"a": 8.72, "b": 8.72, "gamma": 90.0}}}, "values": {"surface_energy_J_per_m2": 0.96, "work_function_eV": 3.41, "tensile_surface_stress_averaged_over_directions_N_per_m": 0.0, "outer_atoms_move_out_from_slab_middle_A": {"Sn": -0.57, "O": -0.31}}, "ground_state": {"method": "r²SCAN", "program": "dft", "energy_above_hull_meV_per_atom": 0, "magnetic_order": "ferromagnetic"}, "notes_on_the_results": {"notes": ["Another cut of this face gives 1.06 J/m², as the mean of its two sides.", "The remaining notes are on the crystal's structure and ground state.", "DFT often gives a metal weak moments that the real one lacks, so this one's may not be real."]}, "run_times": {"this_property": ["The learned potential PET-OMat, first guess at the structure, which DFT may not use (18 atoms): 10 s on 4 vCPUs (AMD EPYC).", "The learned potential PET-OMat, screening and relaxations of candidate slabs, 3 runs (at most 96 atoms): from 38 s (1 face) to 6.2 min (13 faces) on 16 vCPUs (AMD EPYC), summing to 8.8 min.", "r²SCAN relaxation in a fixed cell, 5 runs (spin-polarised, cell with vacuum): from 2.6 min (36 atoms, 25 k-points, 6 steps) to 13 min (72 atoms, 12 k-points, 6 steps) on 16 vCPUs (AMD EPYC), summing to 31 min.", "r²SCAN single point, 9 runs (spin-polarised): from 2.4 min (36 atoms, 49 k-points, cell with vacuum) to 9.8 min (36 atoms, 42 k-points, cell with vacuum) on 16 vCPUs (AMD EPYC), summing to 46 min.", "Together these used 23 vCPU-hours.", "These runs were for 5 cuts of its faces together."]}}